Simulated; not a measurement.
{"formula": "TlAg2RhCl8", "space_group": "P2/m", "property": "orbital make-up of the electronic states", "method": {"name": "r²SCAN+rVV10, with Löwdin's projections of the states", "program": "our DFT code", "known_error": "In our tests on 61 crystals, our DFT code and VASP agreed within 0.05 eV on a centre and 1 point on a share nine times in ten, but another choice of orbitals often changes a share by 10 to 60% of itself, and typically moves a centre by 0.1 eV, or by 0.3 for an early metal's d and 0.7 for a metal's p."}, "notes": ["Our DFT code projects the states on free atoms' orbitals, made orthogonal by Löwdin's method, and our own script averages over energy, so counts and shares are approximate.", "A shell's centre is the mean energy of the middle 80% of its filled states, over all its element's atoms, and its marks are the means around their 10% and 90% points. Its count includes its share of the bonds, so a formally empty shell has one too.", "Energies are from the valence-band top, and states are counted down to −12 eV, or −17 for Tl 6s, Tl 6p and Cl 3p. A shell may have gaps between its marks, so its centre is a mean and needn't be a level. Weight in a distant band can pull a mark far out, and the centre too.", "The shares of the highest filled and the lowest empty state are means over any states that are degenerate with them. Those within 0.3 eV can differ, since a flatter band nearby can outweigh that state.", "The rest of the states lies in shells that aren't named, such as most elements' outer s, or in no orbital, as between the atoms. Most metals' empty p shells aren't projected on, so their neighbours' counts and shares take in part of that weight.", "These states are calculated without spin–orbit coupling, which would split Tl 6p.", "The remaining notes are on the crystal's structure and ground state.", "r²SCAN+rVV10 puts Cu's and Ag's filled d levels too high, so such a compound's gap is typically 1 to 2 eV too narrow, and can close."], "caution": "The crystal's structure or ground state is in some doubt; see the notes after the results.", "structure": {"cell": {"a": 5.925, "b": 7.628, "c": 6.215, "beta": 92.55}, "sites": [["Tl", "1a", 0, 0, 0], ["Ag", "2l", 0.5, 0.2652, 0.5], ["Rh", "1b", 0, 0.5, 0], ["Cl", "2m", 0.2601, 0, 0.3392], ["Cl", "2n", 0.232, 0.5, 0.319], ["Cl", "4o", 0.2248, 0.2798, 0.855]], "relaxed_in": "r²SCAN+rVV10", "starting_structure": "a calculated one from the Alexandria database"}, "values": {"filled_shells": {"Tl 6s": {"electrons_per_atom": 1.2, "centre_eV": -6.81, "lower_mark_eV": -12.3, "upper_mark_eV": -2.7}, "Tl 6p": {"electrons_per_atom": 1.3, "centre_eV": null, "lower_mark_eV": null, "upper_mark_eV": -2.5}, "Ag 4d": {"electrons_per_atom": 9.8, "centre_eV": -2.46, "lower_mark_eV": -4.1, "upper_mark_eV": -1.0}, "Rh 4d": {"electrons_per_atom": 7.6, "centre_eV": -2.83, "lower_mark_eV": -5.5, "upper_mark_eV": -0.7}, "Cl 3p": {"electrons_per_atom": 5.4, "centre_eV": -3.36, "lower_mark_eV": -5.4, "upper_mark_eV": -1.2}}, "shares_within_0.3_eV_of_the_valence_band_top_percent": {"Cl 3p": 53, "Ag 4d": 34, "Rh 4d": 12, "the rest": 1}, "shares_within_0.3_eV_of_the_conduction_band_bottom_percent": {"Cl 3p": 44, "Tl 6s": 36, "Rh 4d": 8, "Ag 4d": 2, "the rest": 9}, "shares_of_the_highest_filled_state_percent": {"Cl 3p": 54, "Ag 4d": 30, "Rh 4d": 15}, "shares_of_the_lowest_empty_state_percent": {"Cl 3p": 38, "Tl 6s": 33, "Rh 4d": 10, "Ag 4d": 2, "the rest": 17}}, "ground_state": {"method": "r²SCAN+rVV10", "program": "our DFT code", "energy_above_hull_meV_per_atom": 30, "magnetic_order": "none"}, "notes_on_the_results": {"notes": ["Part of Tl 6p lies far down, among the s bands, which pull its lower mark down to −16.0 eV, and can pull its centre too, which comes out at −8.52 eV, so neither is given as a value.", "The remaining notes are on the crystal's structure and ground state.", "The crystal's strongest bonds, judged by their lengths, formed layers before its relaxation, and now form a three-dimensional network."]}, "run_times": {"this_property": ["Our DFT code, r²SCAN+rVV10 single point with density of states (12 atoms, 100 k-points, 720-point k-mesh for the density of states): 35 s on 16 vCPUs (Intel Xeon)."]}}